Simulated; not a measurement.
{"formula": "K3NaAm2O6", "space_group": "C2/c", "property": "electric field gradients and quadrupole couplings", "method": {"name": "r²SCAN", "program": "dft", "known_error": "In our tests on 74 crystals, none a known magnet or with a U, 83 quadrupole couplings lay typically 10% from the measured ones, but small ones can be far off, and in four salts with nearly degenerate d orbitals Fe's Mössbauer splittings were mostly 1.6 to 3 times too large."}, "notes": ["The gradients are for atoms at rest. Vzz is the tensor's principal value of largest size. A coupling is the size of eQVzz/h, for the isotope's tabulated quadrupole moment Q (Stone, IAEA, INDC(NDS)-0833, 2021). A site's number counts its element's sites in the structure's order.", "Spin–orbit coupling is left out, which can move the gradients at and beside Am. In our tests it moved some heavy elements' by next to nothing, and Bi's in Bi₂Se₃ by over half.", "The gradients are those of the magnetic state, whose order, uneven filling of the orbitals or slight distortion can give a site a gradient or an asymmetry that the structure's symmetry forbids. Where it makes a site's atoms differ, the largest is given. An NQR line leaves out the hyperfine field of that order, which would split it.", "The remaining notes are on the crystal's structure and ground state.", "Nearly all the compounds of Am from which the hull is built are copies of like elements' compounds, so a missing competing phase is likelier than usual.", "A partly filled 5f shell has several states in r²SCAN, and a calculation can end in one that is up to 0.1 eV per atom above the lowest, with another gap and another ranking of the magnetic orders. In our tests against measurement, r²SCAN bound trivalent americium too weakly, by about 0.8 eV for each Am atom, and tetravalent by 0.4. So it can make americium divalent where it really isn't.", "r²SCAN puts the filled 5f levels of americium too high and the empty ones too low, so the real gap may be much wider than r²SCAN's, as it was by 1.5 to 2 eV in our tests of three dioxides.", "r²SCAN can choose the wrong magnetic order, or give one to a crystal that really has none."], "caution": "The crystal's structure or ground state is in some doubt; see the notes after the results.", "values": {"sites": {"K1": {"Vzz_1e21_V_per_m2": -4.57, "asymmetry": 0.28, "isotope": "39K", "quadrupole_coupling_size_MHz": 6.66, "highest_NQR_line_MHz": 3.37}, "K2": {"Vzz_1e21_V_per_m2": -3.74, "asymmetry": 0.14, "isotope": "39K", "quadrupole_coupling_size_MHz": 5.46, "highest_NQR_line_MHz": 2.74}, "Na": {"Vzz_1e21_V_per_m2": 0.95, "asymmetry": 0.17, "Vzz_axis": "at 63° to its shortest bond (to O)", "isotope": "23Na", "quadrupole_coupling_size_MHz": 2.38, "highest_NQR_line_MHz": 1.2}, "Am1": {"Vzz_1e21_V_per_m2": null}, "Am2": {"Vzz_1e21_V_per_m2": null}, "O1": {"Vzz_1e21_V_per_m2": -1.81, "asymmetry": 0.67, "isotope": "17O", "quadrupole_coupling_size_MHz": 1.12, "highest_NQR_line_MHz": 0.314}, "O2": {"Vzz_1e21_V_per_m2": -2.4, "asymmetry": 0.72, "isotope": "17O", "quadrupole_coupling_size_MHz": 1.49, "highest_NQR_line_MHz": 0.411}, "O3": {"Vzz_1e21_V_per_m2": -1.03, "asymmetry": 0.58, "isotope": "17O", "quadrupole_coupling_size_MHz": 0.637, "highest_NQR_line_MHz": 0.181}}}, "structure": {"cell": {"a": 6.061, "b": 10.483, "c": 12.408, "beta": 99.22}, "sites": [["K", "4c", 0.25, 0.25, 0], ["K", "8f", 0.2328, 0.078, 0.5001], ["Na", "4e", 0, 0.9148, 0.25], ["Am", "4e", 0, 0.2514, 0.25], ["Am", "4e", 0, 0.5855, 0.25], ["O", "8f", 0.101, 0.4117, 0.1551], ["O", "8f", 0.1538, 0.0993, 0.157], ["O", "8f", 0.1429, 0.267, 0.6525]], "relaxed_in": "r²SCAN", "starting_structure": "a guess, made by putting other elements into another crystal's structure, with its cell estimated from like compounds, by learned potentials and a fit to DFT's volumes"}, "ground_state": {"method": "r²SCAN", "program": "dft", "energy_above_hull_meV_per_atom": 0, "magnetic_order": "ferromagnetic", "kind_of_order_is_decided_in_this_method": false}, "notes_on_the_results": {"notes": ["In 10²¹ V/m², Vzz comes out as +42.1 (asymmetry 0.01) at Am1 and +42.6 (asymmetry 0.23) at Am2. That isn't given as a value, since the f shell may be partly filled, and this calculation can't be relied on for which of its orbitals are filled.", "The remaining notes are on the crystal's structure and ground state.", "The ground state's moments on americium are the spins alone, without the orbital moments that spin–orbit coupling brings. The real moments on americium, and their order, may be quite different, or they may vanish.", "The magnetic order is undecided, since the lowest states are too close to rank with confidence."]}, "run_times": {"this_property": ["r²SCAN single point with electric field gradients (24 atoms, 108 k-points, spin-polarised): 84 s on 16 vCPUs (Intel Xeon)."]}}